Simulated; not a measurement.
{"formula": "C12H24N2O2", "space_group": "P2_1/c", "property": "spin–orbit splittings at the band edges", "method": {"name": "r²SCAN with spin–orbit coupling", "program": "dft", "known_error": "In our tests on 11 semiconductors with no atom heavier than tellurium, r²SCAN's split-off energies were typically 5% under the measured ones (in Carrier and Wei, arXiv:cond-mat/0403409), while its gaps are usually too narrow, and its spin splittings have had only one test against measurement (Sakano et al., arXiv:1205.3005)."}, "notes": ["The bands, and so the gap, were made self-consistent with spin–orbit coupling, with no atom moved.", "The crystal has an inversion, which with time reversal keeps every level twofold, so no band's spins are split.", "Coordinates of k are in the reciprocal axes of the conventional cell.", "The remaining notes are on the crystal's structure and ground state.", "In a crystal of molecules, the gap in r²SCAN+rVV10 was typically 35 to 45% narrower than by G₀W₀ in our tests."], "values": {"r²SCAN_gap_without_the_coupling_eV": 5.25, "r²SCAN_gap_with_the_coupling_eV": 5.25, "valence_top_at": "near k = (0.29, 0, −0.46)", "conduction_bottom_at": "zone-boundary point k = (0.5, 0, 0)", "valence_spin_splitting_meV": 0, "valence_spin_splitting_coefficient_α_eV_Å": 0, "conduction_spin_splitting_meV": 0, "conduction_spin_splitting_coefficient_α_eV_Å": 0}, "structure": {"cell": {"a": 10.945, "b": 7.54, "c": 7.219, "beta": 100.16}, "sites": [["C", "4e", 0.0568, 0.0404, 0.4697], ["C", "4e", 0.1932, 0.0171, 0.2373], ["C", "4e", 0.2277, 0.597, 0.5798], ["C", "4e", 0.3157, 0.029, 0.374], ["C", "4e", 0.3538, 0.5227, 0.5523], ["C", "4e", 0.4119, 0.0591, 0.2444], ["H", "4e", 0.0151, 0.5565, 0.7068], ["H", "4e", 0.0381, 0.1803, 0.4313], ["H", "4e", 0.1179, 0.7214, 0.3745], ["H", "4e", 0.1342, 0.0369, 0.5885], ["H", "4e", 0.1678, 0.1505, 0.1794], ["H", "4e", 0.2392, 0.7334, 0.6349], ["H", "4e", 0.3175, 0.1328, 0.4798], ["H", "4e", 0.3327, 0.5975, 0.9485], ["H", "4e", 0.3372, 0.0773, 0.9409], ["H", "4e", 0.4123, 0.6248, 0.5056], ["H", "4e", 0.4286, 0.2011, 0.2298], ["H", "4e", 0.5014, 0.4998, 0.8028], ["O", "4e", 0.1361, 0.595, 0.416], ["N", "4e", 0.0904, 0.561, 0.8132]], "relaxed_in": "r²SCAN+rVV10", "starting_structure": "a measured one from the Crystallography Open Database"}, "ground_state": {"method": "r²SCAN+rVV10", "program": "dft", "energy_above_hull_meV_per_atom": 113, "magnetic_order": "none"}, "notes_on_the_results": {"notes": ["Without the coupling, neither edge is a threefold level that lies clear of the other bands, so no split-off energy is given.", "The remaining notes are on the crystal's structure and ground state.", "Its volume ends 6% smaller than in the measured structure from which it began. The calculation leaves out thermal and zero-point expansion."]}, "run_times": {"this_property": ["r²SCAN single point, 2 runs (80 atoms): 8 s (24 k-points) and 12 s (75 k-points) on 16 vCPUs (AMD EPYC).", "r²SCAN single point with band energies, 3 runs (80 atoms, 24 k-points): from 9 s (bands at 8 k-points) to 20 s (bands at 70 k-points) on 16 vCPUs (AMD EPYC), summing to 42 s.", "r²SCAN+SOC single point with band energies (80 atoms, 24 k-points, with a search for the band edges over many further k-points): 22 s on 16 vCPUs (AMD EPYC).", "Together these used 22 vCPU-minutes."]}}